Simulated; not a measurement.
{"formula": "SrGa2S4", "space_group": "Fddd", "property": "relaxed structure and ground state", "method": {"name": "r²SCAN+D3", "program": "dft", "in_general": "The crystal is relaxed with density functional theory in a plane-wave PAW code, using r²SCAN+D3, with spin. That is r²SCAN, a meta-GGA functional, with the D3(BJ) correction for dispersion forces. DFT starts from a learned potential's guess (PET-MAD or PET-OMat) where that lies near the starting structure, and from the starting structure too where the guess goes far. A few collinear magnetic orders are tried wherever a moment survives, and the relaxation keeps the starting symmetry unless such an order lowers it. All this is at 0 K, for perfectly ordered crystals, without zero-point energy, spin–orbit coupling or a Hubbard U. D3 adds an attraction between pairs of atoms, whose strength goes by their elements and their numbers of neighbours. It is used with Becke–Johnson damping and without its three-body term. D4 has one, but its pair terms differ too, since they depend on charges and have other fitted numbers. In the binding between layers, chains or molecules, that difference outweighed the triples in about half of 38 crystals that we compared. For some elements the pairs' strength can change abruptly with the number of neighbours, which put steps of up to 75 meV per atom in the energies of their measured crystals as we scaled the cells. Such steps turned up with Cr, Mn, Fe, Co, Ni, Ge, Mo, Tc, Ru, Pd, In, Sn, W, Re, Tl and Pb, though seldom with some of them."}, "structure": {"origin_choice": 2, "cell": {"a": 12.198, "b": 20.478, "c": 20.806}, "sites": [["Sr", "8a", 0.125, 0.125, 0.125], ["Sr", "8b", 0.125, 0.125, 0.625], ["Sr", "16g", 0.125, 0.125, 0.3732], ["Ga", "32h", 0.0855, 0.3039, 0.2498], ["Ga", "32h", 0.1236, 0.2623, 0.7505], ["S", "32h", 0.0011, 0, 0.9173], ["S", "32h", 0.0012, 0.2503, 0.6676], ["S", "32h", 0.0053, 0.3446, 0.4989], ["S", "32h", 0.0147, 0.0781, 0.7511]], "relaxed_in": "r²SCAN+D3", "starting_structure": "a calculated one from the Materials Project", "before_relaxation": {"space_group": "Fddd", "origin_choice": 2, "cell": {"a": 12.242, "b": 20.575, "c": 20.993}, "sites": [["Sr", "8a", 0.125, 0.125, 0.125], ["Sr", "8b", 0.125, 0.125, 0.625], ["Sr", "16g", 0.125, 0.125, 0.3733], ["Ga", "32h", 0.0857, 0.3034, 0.2499], ["Ga", "32h", 0.1235, 0.2628, 0.7504], ["S", "32h", 0.001, 0, 0.9179], ["S", "32h", 0.0011, 0.2503, 0.6683], ["S", "32h", 0.0061, 0.3452, 0.499], ["S", "32h", 0.0149, 0.0772, 0.751]]}}, "values": {"volume_Å3_per_atom": 23.2, "density_g_per_cm3": 3.63, "formation_energy_eV_per_atom": -1.396, "band_gap_eV": 3.26, "least_direct_gap_eV": 3.28, "magnetic_order": "none"}, "notes_on_the_results": {"notes": ["Relaxed SrGa₂S₄: space group Fddd, 56 atoms in the primitive cell, 23.20 Å³ per atom, 3.63 g/cm³", "Neighbours: Sr1, Sr2 and Sr3 have 8 S at 3.09 to 3.12 Å. Ga1 and Ga2 have 4 S at 2.24 to 2.30 Å [GaS₄, with angles of 97 to 123°]. S1 and S2 have 2 Ga at 2.29 to 2.30 Å (83° apart) and 2 Sr at 3.09 to 3.12 Å. S3 and S4 have 2 Ga at 2.24 to 2.30 Å (114° apart) and 2 Sr at 3.09 to 3.10 Å. The shortest Ga–Ga distance is 3.04 Å and Sr–Ga 3.84 Å.", "Formation energy: −1.396 eV per atom, from fcc Sr (space group Fm-3m, ferromagnetic in r²SCAN+D3, unlike the real metal; the moments lower it by about 8 meV per atom), α-Ga (space group Cmce) and orthorhombic S₈ (space group Fddd).", "Magnetism: no moments survive from a start with parallel spins.", "Band gap (r²SCAN+D3): 3.26 eV, indirect, from a point near k = (0, 0.75, 0) to Γ. At their nearest, the two edges' k-points lie 0.23 Å⁻¹ apart. The least direct gap is 3.28 eV, at a point near k = (0, 0.44, 0). Here k is in the reciprocal axes of the conventional cell."]}, "run_times": {"this_calculation": ["The learned potential PET-MAD, first guess at the structure, which DFT may not use (56 atoms): 9 s on 4 vCPUs (AMD EPYC).", "r²SCAN+D3 single point, 2 runs (56 atoms): 23 s (32 k-points) and 25 s (2×2×2 k-mesh, spin-polarised) on 16 vCPUs.", "r²SCAN+D3 relaxation (56 atoms, 2×2×2 k-mesh, 6 steps): 32 s on 16 vCPUs (AMD EPYC).", "r²SCAN+D3 single point with band energies, 3 runs (56 atoms, 2×2×2 k-mesh): from 27 s (bands at 22 k-points) to 45 s (bands at 35 k-points) on 16 vCPUs, summing to 1.9 min.", "s-dftd3, D3 dispersion energies at several volumes (56 atoms): 1 s on 4 vCPUs (AMD EPYC).", "Together these used 53 vCPU-minutes."]}}